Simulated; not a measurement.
{"kind": "the pinning of a ferroelectric domain wall by a point defect", "material": "Hf₀.₅Zr₀.₅O₂ (ordered, in planes that alternate along c)", "phase": "the polar orthorhombic phase (Pca2₁), with its long axis a, its polar and spacer layers of oxygen stacked along b, and its polar axis c. Its non-polar parent is taken as the cubic fluorite", "condition": "on its own relaxed lattice", "wall": "180° wall on (100), with the tetragonal pattern reversed and the polar layers in register", "domains": "B is A under the operation (a,b,−c) about a cation's site of the cubic fluorite. The tetragonal pattern is the oxygen columns' alternating shift along a.", "route": "As the wall moves, the threefold oxygens pass through the cations' plane, into the next tetrahedron along c.", "defect": "a vacancy of O, with a charge of +2", "site": "at (0.25, 0.75, 0.25) of the non-polar parent's cell. The oxygen's site has 3 cation neighbours in A and 3 in B", "method": "Plane-wave PAW DFT at 0 K, with no applied field and no zero-point energy, in our DFT code, whose builds are named with the runs below. The main method is r²SCAN+rVV10, on whose forces the structures were relaxed. The periodic cell has 192 sites and two walls, and is 42 Å long. Its vectors are held at the clean cell's, midway through a step. The defect repeats every 7.1 Å along the wall, one to 51 Å², and every energy is for that area. A uniform background balances its charge, with no correction. Its images make a charged sheet, whose field can attract a wall that is more polarisable than a domain. One wall was put at 6 places, 2.6 Å apart. At each, the defect began on its own site, wherever the switching had carried that, and its diffusion wasn't searched. Deep in a domain the defect lies 10.4 Å or more from either wall. Each time DFT relaxed it, the learned potential PET-MAD then relaxed 11 shaken copies, and DFT tried the lowest other forms that it found, and those from the wall's other places, if any. PET-MAD also relaxed up to 22 starts each time with one nearby oxygen moved by about 1 Å. DFT tried up to three low forms from those, and any like forms from the other places, short of a hop, which lowered none of the structures. Switching carries the defect along, and a wall that leaves it behind wasn't calculated. A wall's stated distance leaves out any slide or lean of under a fifth of a step. At its lowest place, the host's moves and any empty site count from a clean cell whose wall lies only about there, which can shift them by 0.1 Å or more. A climbing elastic band joins each place to the next. It began on the clean wall's path, and on another too where PET-MAD found a lower one from other orders of the moving rows. The values in r²SCAN, PBEsol, LDA and HSE06 are single points on the main method's structures, stretched to each one's own lattice, which tend to agree better than separate relaxations would. Our DFT code's energies are on a shifted 2×2×1 k-mesh, at a cutoff of 540 eV (510 in HSE06). Its search for lower electronic states was on for each of those points, which were closed shells, without spin.", "numerical_checks": "For 55 cases in AlN, GaN and ZnO, a cell of 1.5 or 2 times the area, with longer columns, changed 54 bindings by 0.012 eV on average (7% of their mean size, and 0.15 eV at most, though some under 0.04 eV rose by half or more), and one by 0.22 eV, or 46% (GaN's N vacancy with a charge of +3, which took another form in the wider cell). But the barrier through the defect, less the clean wall's, fell in 46 of the 47 that have one, on average by about 100% of its mean size, and in nine enough to change its sign. For three defects in PbTiO₃, at 2.25 times the area, those two changes were 27% and 87%. For six at HfO₂'s Pbca wall, at twice the area, they were 7% and 104%, and for a charged vacancy the second changed sign. At another of HfO₂'s (010) walls three bindings fell by 8 to 38%, most for a charged vacancy that had held the wall partway through a step. So barriers, and such bindings, hold only for the cell that is named. Other walls of fluorites, and the niobates, hadn't been compared so. In 16 cases VASP's bindings on the same structures differed by 4% on average. Three times as many shaken copies changed none of 15 defects in AlN, HfO₂ and PbTiO₃ by over 1 meV, but shakes can miss a lower form altogether. Only fluorites can have had such starts, and the method says if they did. ", "series": ["The 180° wall on (100), with the tetragonal pattern reversed and the polar layers in register, moving so that the threefold oxygens pass through the cations' plane, into the next tetrahedron along c, in Hf₀.₅Zr₀.₅O₂ (ordered, in planes that alternate along c), on its own relaxed lattice, with a defect at (0.25, 0.75, 0.25) of the non-polar parent's cell, in a supercell of 192 sites, changing the defect", "The 180° wall on (100), with the tetragonal pattern reversed and the polar layers in register, moving so that the threefold oxygens pass through the cations' plane, into the next tetrahedron along c, with a vacancy of O, with a charge of +2, at (0.25, 0.75, 0.25) of the non-polar parent's cell, in a supercell of 192 sites, changing the crystal"], "lab_check": "No measured wall energy, barrier or binding energy was found for HfO₂ or ZrO₂, so these values are unchecked. Of the first twelve 180° walls calculated in Hf₀.₅Zr₀.₅O₂, the main method's lowest is the one that is locally Pbca, which is the one that has been imaged (PMC8814215). That is a weak test, since earlier calculations agree. A preprint's line scans find more La at two of HfO₂'s walls than in the domains (arXiv:2603.15041), and our mark, set beforehand, was that La paired with a vacancy binds by over 0.05 eV at more than half of the walls. It does so at four of the six that were calculated, one of them by only 0.07 eV, and the other two give no binding, since the vacancy hops. That too is weak, as it tests only a sign, and our rule for telling a hop was settled after those runs.", "doubts": ["Some of these results are doubtful; see the notes after them."], "frame": "The wall lies in the xy plane, with the domain A above it and B below, and a step moves it upwards, so that B grows. From the non-polar parent, A's cations are shifted against its anions towards +x, and B's towards −x, and at a 90° wall both towards +z as well. A row is a line of atoms along x.", "meanings": "The binding energy is how far the lowest of the wall's places lies below the defect deep in the domain that it prefers. It's about zero or negative for a defect that repels the wall. It's counted from the named site, and another may be far lower even in a domain. The highest climb is the largest rise from any place to a later one as the wall passes, where steps beyond those calculated are taken to have the clean barrier.", "binding_energy_eV": {"r²SCAN+rVV10": 1.082, "r²SCAN": 1.135, "PBEsol": 1.027, "LDA": 0.982, "HSE06": 1.201}, "energy_deep_in_B_less_that_deep_in_A_eV": {"r²SCAN+rVV10": -0.01, "r²SCAN": -0.01, "PBEsol": -0.011, "LDA": -0.009, "HSE06": -0.012}, "clean_wall's_barrier_eV": {"r²SCAN+rVV10": 0.112, "r²SCAN": 0.105, "PBEsol": 0.116, "LDA": 0.138, "HSE06": 0.106}, "highest_climb_to_pass_the_defect_upwards_and_downwards_eV": {"r²SCAN+rVV10": [1.29, 1.224], "r²SCAN": [1.332, 1.259], "PBEsol": [1.235, 1.16], "LDA": [1.217, 1.146], "HSE06": [1.405, 1.322]}, "agreement": "The methods agree on the sign of the defect's binding energy to the wall, and span 18% of the largest value. The methods agree on the sign of the highest climb to pass the defect, in the harder direction, less the clean wall's barrier, and span 17% of the largest value.", "as_the_wall_passes": {"states": ["defect deep in A", "wall 5.2 Å below the defect", "top of band 1", "wall 2.6 Å below the defect", "top of band 2", "wall 0.9 Å above the defect", "top of band 3", "wall 6.0 Å above the defect", "top of band 4", "wall 7.9 Å above the defect", "defect deep in B"], "energies_eV": {"r²SCAN+rVV10": [0.0, -0.003, 0.132, 0.018, 0.083, -1.092, 0.134, 0.102, 0.198, 0.066, -0.01], "r²SCAN": [0.0, -0.006, 0.114, 0.01, 0.054, -1.144, 0.119, 0.078, 0.187, 0.061, -0.01], "PBEsol": [0.0, -0.008, 0.122, 0.002, 0.065, -1.038, 0.134, 0.095, 0.198, 0.065, -0.011], "LDA": [0.0, -0.002, 0.154, 0.012, 0.092, -0.992, 0.154, 0.112, 0.225, 0.078, -0.009], "HSE06": [0.0, -0.01, 0.109, 0.004, 0.044, -1.213, 0.114, 0.068, 0.192, 0.067, -0.012]}}, "in_r²SCAN+rVV10": {"clean_wall_energy_mJ_per_m2": 250, "single_domain": {"lattice_Å": {"a": 5.251, "b": 5.039, "c": 5.063}, "change_of_polarisation_as_the_wall_passes_by_Berry_phases_µC_per_cm2": 134.4}, "deep_in_A": {"a vacancy of O": {"distances_of_the_nearest_counter_ions_from_the_empty_site_Å": [2.23, 2.27, 2.36, 3.22]}, "furthest_move_of_a_host_atom": "O, by 0.53 Å"}, "deep_in_B": {"a vacancy of O": {"distances_of_the_nearest_counter_ions_from_the_empty_site_Å": [2.23, 2.28, 2.35, 3.22]}, "furthest_move_of_a_host_atom": "O, by 0.52 Å"}, "at_the_lowest_of_the_wall's_places": {"a vacancy of O": {"distances_of_the_nearest_counter_ions_from_the_empty_site_Å": [2.19, 2.21, 2.58, 2.98]}, "furthest_move_of_a_host_atom": "O, by 0.69 Å"}}, "from_the_last_filled_level_to_the_first_empty_one_on_the_k-mesh_deep_in_A_deep_in_B_and_at_the_lowest_place_eV": {"about": "The charged sheet bends the bands across this cell, which can narrow these by 1 eV or more, and in a squat cell its images can widen them. So they're neither the crystal's gap nor a lone defect's level.", "r²SCAN+rVV10": [2.66, 2.38, 3.24], "HSE06": [3.61, 3.32, 4.19], "with_the_walls_and_no_defect": {"r²SCAN+rVV10": 4.36, "HSE06": 5.48}}, "structure_in_r²SCAN+rVV10": {"about": "The atoms within 3.9 Å of the defect at the lowest of the wall's places, in Å from it.", "atoms": ["O 1.502 0.137 -1.085", "Hf -0.186 2.035 0.796", "Hf -0.058 -0.972 -1.986", "O -1.917 0.907 0.969", "O 0.542 0.782 2.218", "O -1.370 -1.918 -0.673", "Zr 2.379 -0.862 0.485", "O 1.100 -1.771 1.785", "O 1.107 -2.413 -0.723", "O -0.700 0.858 -2.534", "O 1.120 2.659 -0.678", "Zr -2.833 -0.793 0.447", "O -1.430 -1.833 1.959", "Hf -0.206 -3.186 0.746", "O 2.968 0.959 1.118", "O -3.053 -0.028 -1.488", "Hf -0.166 -0.829 3.357", "O -1.415 3.071 -0.763", "Zr 2.390 1.817 -2.172", "Zr -2.591 1.807 -2.185"]}, "notes_on_the_results": {"doubts": ["At 1 of its places the flat wall was no minimum, and all or part of it moved with no barrier.", "At its lowest place the wall is partway through a step. Holding it there costs more for a larger area, so the binding depends on the defects' spacing.", "Band 3 has a well on its way. Between its images the highest climbs, upwards and downwards, are 1.23 and 0.61 eV in r²SCAN+rVV10, while the other values count only its top and its ends."]}, "run_times": ["r²SCAN+rVV10 relaxation of the unit cell in our DFT code, with starts or steps proposed by the learned potential PET-MAD, and its Berry phases (12 atoms): 55 s on 8 vCPUs (AMD EPYC).", "r²SCAN+rVV10 relaxations and elastic bands of a clean wall in our DFT code, with starts or steps proposed by the learned potential PET-MAD and a rough term for long-range fields (96 atoms): 1,049 s on 16 vCPUs (AMD EPYC).", "r²SCAN+rVV10 single points in our DFT code, with a search for lower electronic states, 3 runs (96 to 192 atoms): 514 to 2,249 s each on 16 vCPUs (AMD EPYC, Intel Xeon).", "r²SCAN+rVV10 relaxations and elastic bands of the clean wall in the defect's cell, in our DFT code, with starts or steps proposed by the learned potential PET-MAD (192 atoms): 2,527 s on 32 vCPUs (AMD EPYC).", "r²SCAN+rVV10 relaxations of the defect with the wall at one place, in our DFT code, with starts or steps proposed by the learned potential PET-MAD, 8 runs (191 atoms): 540 to 935 s each on 16 vCPUs (AMD EPYC).", "r²SCAN+rVV10 relaxations in our DFT code, where the defect's forms at the wall's places differed, from each other's, 2 runs (191 atoms): 2,267 to 2,639 s each on 16 vCPUs (AMD EPYC).", "a search by the learned potential PET-MAD for forms of the defect with one anion moved far, and r²SCAN+rVV10 relaxations in our DFT code of any low ones, 8 runs (191 atoms): 214 to 462 s each on 16 vCPUs (AMD EPYC, Intel Xeon).", "r²SCAN+rVV10 elastic bands of one step of the wall, in our DFT code, with starts or steps proposed by the learned potential PET-MAD, 4 runs (191 atoms): 1,157 to 5,792 s each on 16 vCPUs (AMD EPYC, AMD EPYC 9755, Intel Xeon 6975P-C).", "r²SCAN+rVV10 elastic band in our DFT code, repeated with more images, with starts or steps proposed by the learned potential PET-MAD (191 atoms): 1,909 s on 16 vCPUs (Intel Xeon).", "r²SCAN relaxation of the unit cell in our DFT code, with starts or steps proposed by the learned potential PET-MAD, and its Berry phases (12 atoms): 61 s on 8 vCPUs (AMD EPYC).", "r²SCAN single points in our DFT code, with a search for lower electronic states, 2 runs (191 to 192 atoms): 1,567 to 3,199 s each on 16 vCPUs (AMD EPYC, Intel Xeon).", "PBEsol relaxation of the unit cell in our DFT code, with starts or steps proposed by the learned potential PET-MAD, and its Berry phases (12 atoms): 62 s on 8 vCPUs (AMD EPYC).", "PBEsol single points in our DFT code, with a search for lower electronic states, 2 runs (191 to 192 atoms): 370 to 492 s each on 16 vCPUs (AMD EPYC, Intel Xeon).", "LDA relaxation of the unit cell in our DFT code, with starts or steps proposed by the learned potential PET-MAD, and its Berry phases (12 atoms): 55 s on 8 vCPUs (AMD EPYC).", "LDA single points in our DFT code, with a search for lower electronic states, 2 runs (191 to 192 atoms): 613 to 859 s each on 16 vCPUs (Intel Xeon, Intel Xeon Platinum 8488C).", "HSE06 relaxation of the unit cell in our DFT code, with starts or steps proposed by the learned potential PET-MAD (12 atoms): 60 s on 8 vCPUs (AMD EPYC).", "HSE06 single points in our DFT code, with a search for lower electronic states, 2 runs (191 to 192 atoms): 3,895 to 11,696 s each on 32 vCPUs (AMD EPYC, Intel Xeon)."]}